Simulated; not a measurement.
{"formula": "Ba2VO3(PO4)", "space_group": "Cm", "property": "dielectric response", "method": {"name": "r²SCAN perturbation theory, at 0 K", "program": "dft"}, "notes": ["The indices and the reflectance, at normal incidence, hold well below the gap and above the vibrations, and the polarisability is by Clausius and Mossotti's relation. A single permittivity is a mean over directions, and the single index and the reflectance follow from the mean electronic permittivity. The principal indices are listed lowest first, and the birefringence is their spread.", "Tensors have x along a and y in the plane of a and b, and a Born tensor is that of the atom at its site's listed position, with a row for each direction of the field. An element's sites are numbered in the structure's order.", "The listed frequencies are harmonic, at Γ and transverse, with each degenerate set given once, and a negative one is imaginary. Stability away from Γ wasn't calculated.", "The remaining notes are on the crystal's structure and ground state.", "In our tests on thirteen oxides of pentavalent V, the gap in r²SCAN was from 13% narrower than the measured one to 30% wider, and more often wider."], "caution": "Some of these results are doubtful; see the notes after them.", "values": {"static_permittivity": null, "electronic_permittivity": 2.99, "ionic_permittivity": null, "refractive_index": 1.73, "principal_refractive_indices": [1.716, 1.725, 1.748], "birefringence": 0.033, "reflectance_below_the_gap": 0.071, "electronic_polarisability_Å3_per_formula_unit": 18.3, "static_permittivity_tensor": null, "electronic_permittivity_tensor": [[3.05, 0, 0.02], [0, 2.98, 0], [0.02, 0, 2.95]], "born_charges_e": [{"site": "Ba", "mean": 2.83, "tensor": [[2.89, -0.07, 0.14], [-0.3, 2.94, -0.04], [0.2, -0.21, 2.66]]}, {"site": "V", "mean": 3.59, "tensor": [[3.54, 0, 0.13], [0, 3.5, 0], [-0.16, 0, 3.73]]}, {"site": "P", "mean": 3.97, "tensor": [[4.55, 0, -0.32], [0, 3.61, 0], [-0.13, 0, 3.73]]}, {"site": "O1", "mean": -1.85, "tensor": [[-1.47, 0, -1.13], [0, -1.13, 0], [-1.26, 0, -2.94]]}, {"site": "O2", "mean": -2.07, "tensor": [[-4.38, 0, 0.78], [0, -0.81, 0], [0.8, 0, -1.0]]}, {"site": "O3", "mean": -1.87, "tensor": [[-1.82, 0, -0.87], [0, -1.54, 0], [-0.67, 0, -2.24]]}, {"site": "O4", "mean": -1.84, "tensor": [[-1.37, 0.34, 0.28], [0.32, -2.54, -1.27], [0.37, -1.31, -1.61]]}, {"site": "O5", "mean": -1.88, "tensor": [[-1.73, 0.3, 0.29], [0.04, -2.22, -0.75], [0.14, -0.8, -1.69]]}], "infrared_active_frequencies_cm-1": [-9, 73, 86, 88, 112, 119, 138, 141, 142, 155, 173, 200, 261, 285, 292, 348, 383, 393, 423, 424, 517, 540, 612, 831, 844, 854, 955, 991, 1056, 1066], "permittivity_that_each_adds": null, "other_optical_frequencies_cm-1": [], "highest_polar_longitudinal_frequency_cm-1": 1122}, "structure": {"cell": {"a": 7.762, "b": 10.134, "c": 4.956, "beta": 99.31}, "sites": [["Ba", "4b", 0, 0.2009, 0], ["V", "2a", 0.306, 0, 0.5603], ["P", "2a", 0.7226, 0, 0.4216], ["O", "2a", 0.1748, 0, 0.257], ["O", "2a", 0.5332, 0, 0.5114], ["O", "2a", 0.8559, 0, 0.6836], ["O", "4b", 0.2658, 0.1368, 0.7326], ["O", "4b", 0.2342, 0.3746, 0.2533]], "relaxed_in": "r²SCAN", "starting_structure": "a calculated one from the Open Quantum Materials Database"}, "ground_state": {"method": "r²SCAN", "program": "dft", "energy_above_hull_meV_per_atom": 74, "magnetic_order": "none"}, "notes_on_the_results": {"notes": ["The static permittivity is too unsure to count as a result. A polar vibration, at 9i cm⁻¹, is too near zero to tell whether the crystal would distort, since for such a vibration a real frequency under 20 cm⁻¹ can't be told from an imaginary one. From the electrons and the real vibrations alone, the static permittivity would be 8.46 along b, and from 8.43 to 9.99 in the plane of a and c, with a mean of 8.96.", "The lowest optical vibration's kinetic energy is 86% Ba and 12% O, and the highest one's 57% O and 43% P.", "The remaining notes are on the crystal's structure and ground state.", "The crystal's relaxation moved far from the starting structure."], "on_the_method": {"known_error": "In our tests against measurements, in r²SCAN, electronic permittivities under 5, in transition metals' compounds, were typically 10% off (4 crystals)."}}, "run_times": {"this_property": ["r²SCAN DFPT Γ-point phonons, permittivity and Born charges with their ground state (11 atoms, 48 k-points, further k-points of its own for the field's response): 29 s on 16 vCPUs (Intel Xeon)."]}}